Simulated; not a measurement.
{"formula": "Fe2CoAlC", "space_group": "P4/mmm", "property": "magnetic ground state among collinear orders", "method": {"name": "r²SCAN", "program": "dft", "known_error": "On metals of V to Ni other than oxides and halides in our tests, it told rightly whether a magnet has a net moment or is an antiferromagnet in 82 of 96, made strong magnets' net moments 14% too large on average, and gave moments to 13 of 22 that have no magnetic order. Its competing phases and elements may have used any of our builds. Put on one zero, their energies agreed within 0.13 meV per atom in nine of ten, but about one magnetic run in fifty ended in another state."}, "notes": ["The moments are spins alone, and a site's is that within a sphere whose radius is about 0.4 of its atom's shortest bond.", "r²SCAN puts the magnetic metals Cr, Fe and Co too low in energy beside many of their compounds, so one that has been made can seem unstable, most of all where that element is among its competing phases.", "Plain r²SCAN's moments in the antiferromagnetic metals that we tested were about right where the measured ones are large, but 1 to 2 μB too high where those are about 2 μB or less. Plain r²SCAN also gives moments, small or large, to many metals that have no magnetic order."], "caution": "Some of these results are doubtful; see the notes after them.", "values": {"magnetic_order": "antiferromagnetic", "kind_of_order_is_decided_in_this_method": true, "net_moment_μB_per_formula_unit": 0.0, "site_moments_μB": {"Fe": [1.98, -1.98], "Co": [1.19, -1.19]}, "list_of_orders": [{"order": "the ground state's order (spins opposed in half of the Fe–Fe pairs at 2.67 Å, half of the Co–Fe pairs at 2.67 Å and all of the other Fe–Fe pairs at 3.78 Å)", "energy_meV_per_magnetic_atom": -9.4}, {"order": "spins opposed in half of the Fe–Fe pairs at 2.67 Å and half of the other Fe–Fe pairs at 3.78 Å (no moment on Co)", "energy_meV_per_magnetic_atom": -1.3}, {"order": "parallel spins", "energy_meV_per_magnetic_atom": 0}, {"order": "spins opposed in all of the Fe–Fe pairs at 2.67 Å and half of the other Fe–Fe pairs at 3.78 Å (no moment on Co)", "energy_meV_per_magnetic_atom": 28}, {"order": "Co opposed to Fe (spins opposed in none of the Fe–Fe pairs at 2.67 Å, all of the Co–Fe pairs at 2.67 Å and none of the other Fe–Fe pairs at 3.78 Å) (0.9 μB on Co)", "energy_meV_per_magnetic_atom": 41}]}, "structure": {"cell": {"a": 3.789, "c": 3.77}, "sites": [["Fe", "2e", 0, 0.5, 0.5], ["Co", "1a", 0, 0, 0], ["Al", "1c", 0.5, 0.5, 0], ["C", "1b", 0, 0, 0.5]], "relaxed_in": "r²SCAN", "starting_structure": "a calculated one from the Alexandria database"}, "ground_state": {"method": "r²SCAN", "program": "dft", "energy_above_hull_meV_per_atom": 200}, "notes_on_the_results": {"notes": ["By their coarse meshes of k-points, the list's energies can be several meV off.", "Spins are opposed in half of the Co–Fe pairs at 2.67 Å and in half of the Fe–Fe pairs at 2.68 Å. The spins form alternating (111) layers, 2.2 Å apart.", "This is the lowest state found from 15 collinear starts. The list's distances and energies, per Fe or Co atom, are from rougher runs with fewer k-points, on the structure relaxed from parallel spins. With the two compared states relaxed and with the full k-points, this state lies 21 meV per Fe or Co atom below parallel spins. The list leaves out further states, from +3.0 up.", "In its magnetic order, a distortion strains the crystal by up to 2.5%, which is averaged out in the structure that is given."]}}